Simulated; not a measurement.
{"formula": "SrNi2Sn2O7", "space_group": "I4/mmm", "property": "electronic permittivity and Born charges", "method": {"name": "HSE06 perturbation theory, with the ions held, on the structure from r²SCAN+U (U = 2.4 eV on Ni), in its magnetic order and averaged over that order's domains", "program": "dft", "known_error": "In our tests of HSE06 on 15 magnetic insulators, beside four in which it gave no value or didn't finish, the electronic permittivity was typically 6% from the measured one, and no crystal's mean error was much over 10%, except in two compounds of Eu, whose values were 20 and 51% too high."}, "notes": ["The indices and the reflectance, at normal incidence, hold well below the gap and above the vibrations, and the polarisability is by Clausius and Mossotti's relation. A single permittivity is a mean over directions, and the single index and the reflectance follow from the mean electronic permittivity. The principal indices are listed lowest first, and the birefringence is their spread.", "Tensors have x along a and y in the plane of a and b, and a Born tensor is that of the atom at its site's listed position, with a row for each direction of the field. An element's sites are numbered in the structure's order.", "The structure's stability wasn't tested in HSE06.", "The values leave out spin–orbit coupling.", "The remaining notes are on the crystal's structure and ground state.", "In our tests on oxides of divalent Mn or Ni, the gap in r²SCAN with a U was mostly too narrow, by up to 1.8 eV.", "r²SCAN+U can choose the wrong magnetic order, or give one to a crystal that really has none."], "structure": {"cell": {"a": 4.121, "c": 16.826}, "sites": [["Sr", "2a", 0, 0, 0], ["Ni", "4d", 0, 0.5, 0.25], ["Sn", "4e", 0, 0, 0.3818], ["O", "2b", 0, 0, 0.5], ["O", "4e", 0, 0, 0.2603], ["O", "8g", 0, 0.5, 0.1208]], "relaxed_in": "r²SCAN+U (U = 2.4 eV on Ni)", "starting_structure": "a calculated one from the Alexandria database"}, "values": {"electronic_permittivity": 4.05, "refractive_index": 2.01, "principal_refractive_indices": [2.003, 2.016, 2.016], "birefringence": 0.013, "reflectance_below_the_gap": 0.113, "electronic_polarisability_Å3_per_formula_unit": 17.2, "electronic_permittivity_tensor": [[4.06, 0, 0], [0, 4.06, 0], [0, 0, 4.01]], "born_charges_e": [{"site": "Sr", "mean": 2.63, "tensor": [[2.51, 0, 0], [0, 2.51, 0], [0, 0, 2.86]]}, {"site": "Ni", "mean": 2.08, "tensor": [[2.13, 0, 0], [0, 2.13, 0], [0, 0, 1.99]]}, {"site": "Sn", "mean": 4.3, "tensor": [[4.44, 0, 0], [0, 4.44, 0], [0, 0, 4.03]]}, {"site": "O1", "mean": -2.36, "tensor": [[-1.77, 0, 0], [0, -1.77, 0], [0, 0, -3.53]]}, {"site": "O2", "mean": -2.05, "tensor": [[-2.3, 0, 0], [0, -2.3, 0], [0, 0, -1.55]]}, {"site": "O3", "mean": -2.23, "tensor": [[-3.18, 0, 0], [0, -1.46, 0], [0, 0, -2.07]]}]}, "ground_state": {"method": "r²SCAN+U", "program": "dft", "energy_above_hull_meV_per_atom": 73, "magnetic_order": "antiferromagnetic"}, "run_times": {"this_property": ["HSE06 single point (24 atoms, 3×3×3 k-mesh, spin-polarised): 29 s on 16 vCPUs (AMD EPYC).", "HSE06 DFPT permittivity and Born charges with their ground state (24 atoms, 3×3×3 k-mesh, further k-points of its own for the field's response, spin-polarised): 10 min on 32 vCPUs (Intel Xeon).", "Together these used 5.6 vCPU-hours."]}}